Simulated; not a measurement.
{"formula": "SrMgGe", "space_group": "Pnma", "property": "point defect", "of": {"defect": "Mg vacancy"}, "method": {"name": "r²SCAN supercell at one k-point, searched from several starting structures in PBEsol, corrected for its size, and set against HSE06's band edges", "program": "VASP 6.6.1, with our DFT code for the band edges and the permittivity, and pydefect 0.10.1 for the correction", "known_error": "This sort of defect wasn't checked systematically, but donors' levels deeper than 0.1 eV were 0.4 eV from measured ones on average, and anion vacancies' 0.6 eV; formation energies were 0.5 eV off for Schottky and Frenkel pairs, nearly all in halides, and a like calculation of neutral oxygen vacancies was 0.8 eV off."}, "notes": ["Charges from +2 to −2 were calculated, in a supercell of 48 atoms whose images lie 11.6 Å apart. There, at one mean-value k-point, away from Γ, VASP relaxed 21 defect structures with PBEsol, and then, with r²SCAN, the best at each charge that the defect held. A relaxation stops, often at its first step in the second functional, once it is predicted to gain under 4 meV more in the first or 8 meV in the second, and that gain is counted. One that runs out of steps may have up to 50 meV left. The size correction (after Kumagai and Oba) uses a static permittivity of 23 to 31 by axis, from our DFT code's perturbation theory with r²SCAN. That functional gives this crystal a direct gap of only 0.32 eV, so the permittivity is a rough one, from a coarse k-mesh that avoids the points of high symmetry.", "Aligned by the mean electrostatic potential, HSE06's valence-band top lies 0.12 eV below r²SCAN's, and its conduction-band bottom 0.02 eV below r²SCAN's, whose gap is 0.30 eV with the supercell's settings. Unless it is said below, a deep level stays put while those edges move, so its depth changes by that edge's shift.", "At a charge of 0 or above, the vacancy's holes can bond the anions around it in many ways. So further starting structures brought those anions together, or moved one towards the empty site. The most promising new structures, if any, were also relaxed in r²SCAN, and count where it finds them clearly lower. A still lower one isn't ruled out.", "The remaining notes are on the crystal's structure and ground state.", "A real form can lie above another if it is made at high pressure or temperature. DFT can also misrank two forms, as r²SCAN puts rutile above anatase, and hcp Co above bcc."], "caution": "Some of these results are doubtful; see the notes after them.", "values": {"host_band_gap_eV": 0.39, "stable_charges": [0, -1, -2], "transition_levels": [{"charges": "0/-1", "above_valence_band_eV": 0.01, "below_conduction_band_eV": 0.38, "kind": "shallow acceptor"}, {"charges": "-1/-2", "above_valence_band_eV": 0.03, "below_conduction_band_eV": 0.36, "kind": "shallow acceptor"}], "formation_energy_with_fermi_level_at_valence_band_top_eV": {"0": 1.26, "-1": 1.27, "-2": 1.3}, "formation_energy_with_fermi_level_in_mid_gap_eV": 0.91, "growth_for_these_energies": {"favours_the_defect": "most", "chemical_potentials_from_elements_at_0_K_eV": {"Mg": -0.44}, "in_equilibrium_with": ["solid SrGe from the Materials Project"]}, "opposite_growth": {"chemical_potentials_from_elements_at_0_K_eV": {"Mg": 0.0}, "in_equilibrium_with": ["elemental Mg"], "adds_to_formation_energy_eV": 0.44}}, "structure": {"cell": {"a": 7.842, "b": 4.605, "c": 8.567}, "sites": [["Sr", "4c", 0.0151, 0.25, 0.1834], ["Mg", "4c", 0.1413, 0.25, 0.5629], ["Ge", "4c", 0.2803, 0.25, 0.8914]], "relaxed_in": "r²SCAN", "starting_structure": "a calculated one from the Materials Project"}, "ground_state": {"method": "r²SCAN", "program": "our DFT code", "energy_above_hull_meV_per_atom": 11, "magnetic_order": "none"}, "notes_on_the_results": {"notes": ["The level (0/−1) is shallow: no deeper state of its hole was found by a search that began in PBEsol, and a hydrogen-like model with a calculated band mass of 0.42 free-electron masses binds it by under 0.01 eV. The level (−1/−2) is shallow: no deeper state of its hole was found by a search that began in PBEsol, and a hydrogen-like model with a calculated band mass of 0.42 free-electron masses binds it by roughly 0.032 eV.", "At a charge of −2, its 4 nearest Ge (at first 2.80 to 3.02 Å away) move about 0.15 Å outwards, its 2 nearest Mg (at first 3.37 Å away) move about 0.05 Å outwards, and its 3 nearest Sr (at first 3.40 Å away) move about 0.25 Å inwards.", "With the Fermi level at the valence-band top, the formation energy is 2.41 eV at a charge of +2 and 2.59 eV at +1. By these runs those charges are never stable, and in a larger cell the defect may not keep them.", "The remaining notes are on the crystal's structure and ground state.", "The crystal lies 11 meV per atom above another structure of this formula, one built by analogy with a form of BaMgGe, in space group P4/nmm.", "In r²SCAN, a gap as narrow as this crystal's is often half the real one, or less."]}, "run_times": {"this_property": ["Our DFT code, r²SCAN single point (12 atoms, 45 k-points): 9 s on 4 vCPUs (AMD EPYC).", "Our DFT code, HSE06 single point with band energies (12 atoms, 54 k-points, bands at 4 k-points): 85 s on 16 vCPUs (AMD EPYC).", "Our DFT code, r²SCAN single point with band energies (12 atoms, 72 k-points, bands at 4 k-points): 10 s on 4 vCPUs (AMD EPYC).", "Our DFT code, r²SCAN DFPT permittivity and Born charges with their ground state (12 atoms, 45 k-points): 1.7 min on 16 vCPUs (AMD EPYC).", "Our DFT code, r²SCAN DFPT Γ-point phonons with their ground state (12 atoms, 45 k-points): 11 min on 16 vCPUs (AMD EPYC).", "pydefect, finite-size charge corrections, 17 runs: 2 to 3 s each on 4 vCPUs (Intel Xeon), summing to 46 s.", "Its runs, timed or not, include those on the perfect crystal, and any on an element, but not those behind its hull of competing phases."]}}